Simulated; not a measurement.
{"formula": "WCrIr6", "space_group": "P4/mmm", "property": "magnetic ground state among collinear orders", "method": {"name": "r²SCAN", "program": "dft", "known_error": "On metals of V to Ni other than oxides and halides in our tests, it told rightly whether a magnet has a net moment or is an antiferromagnet in 82 of 96, made strong magnets' net moments 14% too large on average, and gave moments to 13 of 22 that have no magnetic order. Its competing phases and elements may have used any of our builds. Put on one zero, their energies agreed within 0.13 meV per atom in nine of ten, but about one magnetic run in fifty ended in another state."}, "notes": ["The moments are spins alone, and a site's is that within a sphere whose radius is about 0.4 of its atom's shortest bond.", "A label such as Ir1 counts that element's sites, in the structure's order.", "The values with spin–orbit coupling rest on a further run, with no atom moved and the spins started along c. All the others leave it out.", "The polarisation is averaged over about 0.1 eV.", "Moments that are too large can reverse the polarisation's sign, as they do in iron.", "r²SCAN puts the magnetic metals Cr, Fe and Co too low in energy beside many of their compounds, so one that has been made can seem unstable, most of all where that element is among its competing phases.", "In our tests r²SCAN made most magnetic metals' net moments too large, a few by over half. A weak moment can be several times too large, and even a large one may not be real."], "caution": "Some of these results are doubtful; see the notes after them.", "values": {"magnetic_order": "ferromagnetic", "kind_of_order_is_decided_in_this_method": true, "net_moment_μB_per_formula_unit": 2.12, "magnetisation_T": 0.22, "site_moments_μB": {"W": 0.18, "Cr": 2.63, "Ir1": -0.14, "Ir2": -0.12}, "spin_polarisation_at_fermi_level_percent": 46, "with_spin_orbit": {"sizes_of_spin_moments_μB": {"W": 0.18, "Cr": 2.64}, "net_spin_moment_μB_per_formula_unit": 2.2}, "without_it_on_the_same_k_points": {"sizes_of_spin_moments_μB": {"W": 0.18, "Cr": 2.64}, "net_spin_moment_μB_per_formula_unit": 2.19}, "list_of_orders": [{"order": "parallel spins", "energy_meV_per_magnetic_atom": 0}, {"order": "spins opposed in none of the Cr–Cr pairs at 3.84 Å and 1/4 at 5.43 Å", "energy_meV_per_magnetic_atom": 42}, {"order": "spins opposed in all of the Cr–Cr pairs at 3.84 Å and none at 5.43 Å", "energy_meV_per_magnetic_atom": 77}, {"order": "spins opposed in none of the Cr–Cr pairs at 3.84 Å and all at 5.43 Å", "energy_meV_per_magnetic_atom": 83}]}, "structure": {"cell": {"a": 5.435, "c": 3.843}, "sites": [["W", "1a", 0, 0, 0], ["Cr", "1c", 0.5, 0.5, 0], ["Ir", "2f", 0, 0.5, 0], ["Ir", "4k", 0.2496, 0.2496, 0.5]], "relaxed_in": "r²SCAN", "starting_structure": "a calculated one from the Alexandria database"}, "ground_state": {"method": "r²SCAN", "program": "dft", "energy_above_hull_meV_per_atom": 2}, "notes_on_the_results": {"notes": ["By their coarse meshes of k-points, the list's energies can be several meV off.", "This is the lowest state found from eight collinear starts. The list's distances and energies, per Cr, are from rougher runs with fewer k-points, on the structure relaxed from parallel spins. With the full k-points, and relaxed only where that promised a gain, the best other state of short period (spins opposed in all of the pairs at 3.84 Å and none at 5.43 Å) lies 78 meV per Cr higher. An order that turns over less often, as with two layers up and two down, or unevenly, as with one spin in four, lies closer to parallel spins, at +44 meV per Cr with the full k-points, but isn't counted as the best other state. The list leaves out further states, from +91 up."]}}